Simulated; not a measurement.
{"formula": "RuRh2Pt6", "space_group": "C2/m", "property": "altermagnetism and spin splitting", "method": {"name": "r²SCAN", "program": "dft", "known_error": "Its classing of a given order agreed with a second analysis for all 137 antiferromagnets in our tests, so it is as sure as the calculated order and structure."}, "notes": ["The values leave out spin–orbit coupling.", "The remaining notes are on the crystal's structure and ground state.", "The magnetic orders were compared without spin–orbit coupling, which is strong on Ru, and can change which is lowest.", "r²SCAN can give a metal moments that are too large, or that the real one lacks, and can choose the wrong order."], "values": {"is_altermagnet": false, "largest_spin_moment_within_a_sphere_μB": 1.01}, "structure": {"cell": {"a": 14.322, "b": 2.757, "c": 8.268, "beta": 125.23}, "sites": [["Ru", "2a", 0, 0, 0], ["Rh", "4i", 0.3366, 0, 0.6725], ["Pt", "4i", 0.0017, 0, 0.3308], ["Pt", "4i", 0.3313, 0, 0.3361], ["Pt", "4i", 0.336, 0, 0.9982]], "relaxed_in": "r²SCAN", "starting_structure": "a calculated one from the Alexandria database"}, "ground_state": {"method": "r²SCAN", "program": "dft", "energy_above_hull_meV_per_atom": 32, "magnetic_order": "antiferromagnetic"}, "notes_on_the_results": {"notes": ["In the calculated order, spins are parallel out to 5.51 Å, and opposed in half of the Ru–Ru pairs at 7.29 Å and in half at 8.27 Å. The real crystal's pattern can be another.", "It isn't an altermagnet, since a translation takes one spin's atoms to the other's, which makes the two spins' bands the same at every k-point. None of the orders that were searched is one."]}}